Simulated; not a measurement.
{"material": "amorphous Ta₀.₉Si₀.₁O₁.₇₈N₀.₄₅ on GaN", "family": "amorphous insulators on GaN and silicon carbide", "design": {"channel": "GaN", "host": "Ta", "guest": "Si", "share": 0.1, "nitrogen": 0.2}, "what": "one periodic stack of amorphous Ta₀.₉Si₀.₁O₁.₇₈N₀.₄₅ and GaN(0001), with two interfaces", "formula": "Ga120Ta30H18N136O66Si3", "method": "Quenched from the melt with the learned potential PET-MAD, and partly relaxed in r²SCAN with the channel's inner planes held. The barriers use this stack's line-up, HSE06 edges for the channel, and dielectric-dependent PBE0 edges for the vibrating glass. The channel is two mirrored halves, whose backs are capped with hydrogen and face each other across a gap.", "check_against_measurements": {"summary": "Barriers for holes were compared with 18 photoemission values from three groups, mostly of simple oxides on GaN. A change of insulator within one group's values was 0.63 eV off, against 1.03 eV for predicting no change, but among the metal oxides alone it was hardly better than predicting no change. Barriers for electrons failed the same check (1.6 eV off, no better than no change), and oxynitrides, the interface's own dipole and the other properties are unchecked.", "properties": {"barrier for holes": {"bar": "missed, with an error in a change of 0.63 eV, where 0.5 was allowed and predicting no change gives 1.03", "least_change_taken_as_resolved": "0.65 eV"}}, "failed": {"barrier for electrons": "an error in a change of 1.63 eV, against a bar of 0.50 and 1.60 for predicting no change"}}, "known_limit": "Against 12 measured cases on GaN and SiC, ten of this method's conduction edges were within about 0.8 eV, as often high as low. MgO's was about 3 eV too low, and that of an oxide of Al and Ti 1.5 eV too high. So a change in the barrier for electrons between insulators was no better than predicting none.", "caveats": ["By our own rule, a cell is partly crystallised if its cations' strongest Bragg peak is over half a perfect crystal's. Glassy ones have 0.15 to 0.4 of it, and some lie between.", "The hybrid's gaps of these glasses can miss those of real films by about 2 eV either way. Silica's is 9.9 eV against a measured 8.9 (Afanas'ev and Stesmans, 2000), and MgO's barriers on GaN are 2.3 eV for holes and 0.1 for electrons, against a measured 1.2 and 2.8 (Supardan and colleagues, 2019)."], "against_photoemission": "This very pair wasn't compared. In the check's Ta₂O₅ on GaN, the insulator's conduction edge over the channel's valence edge is 0.78 eV above one group's measured value, and the barrier for holes is 0.44 eV above one group's measured value. Nitrogen moves the valence edge, and this design may miss by another amount.", "quench_ps": 13.8, "partly_crystallised": false, "strongest_bragg_peak_of_the_cations": 0.26, "barriers_ev": {"electrons": 0.814, "holes": 0.275}, "r2scan_gap_at_one_k_point_ev": 2.407, "largest_force_left_ev_angstrom": 0.12, "structure_from_learned_potential": {"lattice_angstrom": [[9.567, 5.524, 0.0], [-9.567, 5.524, 0.0], [0.0, 0.0, 46.497]], "sites_fractional": [["Ga", 0.0101, 0.5014, 0.6081], ["Ga", 0.1645, 0.8338, 0.6038], ["Ga", 0.9928, 0.9921, 0.6048], ["Ga", 0.1645, 0.3275, 0.6017], ["Ga", 0.3358, 0.6588, 0.6003], ["Ga", 0.3227, 0.1532, 0.6025], ["Ga", 0.5059, 0.4963, 0.6032], ["Ga", 0.6627, 0.8312, 0.6008], ["Ga", 0.4904, 0.9921, 0.6051], ["Ga", 0.6676, 0.3283, 0.6043], ["Ga", 0.8335, 0.6645, 0.5975], ["Ga", 0.8289, 0.156, 0.6065], ["N", 0.1686, 0.6632, 0.5903], ["N", 0.3313, 0.9927, 0.5879], ["N", 0.1588, 0.1589, 0.5896], ["N", 0.3367, 0.4913, 0.5886], ["N", 0.4967, 0.831, 0.5884], ["N", 0.4969, 0.3225, 0.5905], ["N", 0.6674, 0.6665, 0.5884], ["N", 0.831, 0.9972, 0.589], ["N", 0.6622, 0.158, 0.5913], ["N", 0.8383, 0.4982, 0.5912], ["N", 0.9987, 0.8325, 0.5888], ["N", 0.9955, 0.3298, 0.5912], ["Ga", 0.166, 0.6657, 0.5481], ["Ga", 0.3338, 0.9988, 0.547], ["Ga", 0.1654, 0.1653, 0.5476], ["Ga", 0.3339, 0.4986, 0.547], ["Ga", 0.4994, 0.8342, 0.547], ["Ga", 0.4996, 0.3313, 0.548], ["Ga", 0.6658, 0.6669, 0.5464], ["Ga", 0.8339, 0.001, 0.5476], ["Ga", 0.6659, 0.1644, 0.5488], ["Ga", 0.8347, 0.4983, 0.5478], ["Ga", 0.0015, 0.8352, 0.5469], ["Ga", 0.9984, 0.3329, 0.5486], ["N", 0.0, 0.5, 0.5338], ["N", 0.1667, 0.8333, 0.5338], ["N", 0.0, 0.0, 0.5338], ["N", 0.1667, 0.3333, 0.5338], ["N", 0.3333, 0.6667, 0.5338], ["N", 0.3333, 0.1667, 0.5338], ["N", 0.5, 0.5, 0.5338], ["N", 0.6667, 0.8333, 0.5338], ["N", 0.5, 0.0, 0.5338], ["N", 0.6667, 0.3333, 0.5338], ["N", 0.8333, 0.6667, 0.5338], ["N", 0.8333, 0.1667, 0.5338], ["Ga", 0.0, 0.5, 0.4917], ["Ga", 0.1667, 0.8333, 0.4917], ["Ga", 0.0, 0.0, 0.4917], ["Ga", 0.1667, 0.3333, 0.4917], ["Ga", 0.3333, 0.6667, 0.4917], ["Ga", 0.3333, 0.1667, 0.4917], ["Ga", 0.5, 0.5, 0.4917], ["Ga", 0.6667, 0.8333, 0.4917], ["Ga", 0.5, 0.0, 0.4917], ["Ga", 0.6667, 0.3333, 0.4917], ["Ga", 0.8333, 0.6667, 0.4917], ["Ga", 0.8333, 0.1667, 0.4917], ["N", 0.1667, 0.6667, 0.4779], ["N", 0.3333, 1.0, 0.4779], ["N", 0.1667, 0.1667, 0.4779], ["N", 0.3333, 0.5, 0.4779], ["N", 0.5, 0.8333, 0.4779], ["N", 0.5, 0.3333, 0.4779], ["N", 0.6667, 0.6667, 0.4779], ["N", 0.8333, 1.0, 0.4779], ["N", 0.6667, 0.1667, 0.4779], ["N", 0.8333, 0.5, 0.4779], ["N", 0.0, 0.8333, 0.4779], ["N", 1.0, 0.3333, 0.4779], ["Ga", 0.1667, 0.6667, 0.4359], ["Ga", 0.3333, 1.0, 0.4359], ["Ga", 0.1667, 0.1667, 0.4359], ["Ga", 0.3333, 0.5, 0.4359], ["Ga", 0.5, 0.8333, 0.4359], ["Ga", 0.5, 0.3333, 0.4359], ["Ga", 0.6667, 0.6667, 0.4359], ["Ga", 0.8333, 1.0, 0.4359], ["Ga", 0.6667, 0.1667, 0.4359], ["Ga", 0.8333, 0.5, 0.4359], ["Ga", 0.0, 0.8333, 0.4359], ["Ga", 1.0, 0.3333, 0.4359], ["N", 0.0, 0.5, 0.4221], ["N", 0.1667, 0.8333, 0.4221], ["N", 0.0, 0.0, 0.4221], ["N", 0.1667, 0.3333, 0.4221], ["N", 0.3333, 0.6667, 0.4221], ["N", 0.3333, 0.1667, 0.4221], ["N", 0.5, 0.5, 0.4221], ["N", 0.6667, 0.8333, 0.4221], ["N", 0.5, 0.0, 0.4221], ["N", 0.6667, 0.3333, 0.4221], ["N", 0.8333, 0.6667, 0.4221], ["N", 0.8333, 0.1667, 0.4221], ["Ga", 0.0, 0.5, 0.38], ["Ga", 0.1667, 0.8333, 0.38], ["Ga", 0.0, 0.0, 0.38], ["Ga", 0.1667, 0.3333, 0.38], ["Ga", 0.3333, 0.6667, 0.38], ["Ga", 0.3333, 0.1667, 0.38], ["Ga", 0.5, 0.5, 0.38], ["Ga", 0.6667, 0.8333, 0.38], ["Ga", 0.5, 0.0, 0.38], ["Ga", 0.6667, 0.3333, 0.38], ["Ga", 0.8333, 0.6667, 0.38], ["Ga", 0.8333, 0.1667, 0.38], ["N", 0.1667, 0.6667, 0.3662], ["N", 0.3333, 1.0, 0.3662], ["N", 0.1667, 0.1667, 0.3662], ["N", 0.3333, 0.5, 0.3662], ["N", 0.5, 0.8333, 0.3662], ["N", 0.5, 0.3333, 0.3662], ["N", 0.6667, 0.6667, 0.3662], ["N", 0.8333, 1.0, 0.3662], ["N", 0.6667, 0.1667, 0.3662], ["N", 0.8333, 0.5, 0.3662], ["N", 0.0, 0.8333, 0.3662], ["N", 1.0, 0.3333, 0.3662], ["H", 0.3333, 1.0, 0.3443], ["H", 0.1667, 0.1667, 0.3443], ["H", 0.3333, 0.5, 0.3443], ["H", 0.5, 0.8333, 0.3443], ["H", 0.6667, 0.6667, 0.3443], ["H", 0.6667, 0.1667, 0.3443], ["H", 0.8333, 0.5, 0.3443], ["H", 0.0, 0.8333, 0.3443], ["H", 1.0, 0.3333, 0.3443], ["Ga", 0.0034, 0.5075, 0.0006], ["Ga", 0.1647, 0.8369, 0.0002], ["Ga", 0.0004, 0.0065, 0.0011], ["Ga", 0.1638, 0.3375, 0.0006], ["Ga", 0.3324, 0.6714, 0.9991], ["Ga", 0.331, 0.1748, 0.0004], ["Ga", 0.5015, 0.5066, 0.999], ["Ga", 0.6648, 0.8352, 0.0], ["Ga", 0.5024, 0.0047, 0.0002], ["Ga", 0.662, 0.3366, 0.0018], ["Ga", 0.8322, 0.6746, 0.9998], ["Ga", 0.8326, 0.1749, 0.0004], ["N", 0.1676, 0.6725, 0.0146], ["N", 0.3335, 0.006, 0.0122], ["N", 0.1659, 0.1728, 0.0152], ["N", 0.3334, 0.5043, 0.0126], ["N", 0.4995, 0.837, 0.0141], ["N", 0.4973, 0.3399, 0.0146], ["N", 0.665, 0.6703, 0.0144], ["N", 0.8304, 0.0048, 0.0129], ["N", 0.6656, 0.1714, 0.0148], ["N", 0.8333, 0.5057, 0.0124], ["N", 0.9995, 0.8386, 0.0139], ["N", 0.9992, 0.3393, 0.0146], ["Ga", 0.1674, 0.6674, 0.056], ["Ga", 0.3336, 0.0009, 0.0552], ["Ga", 0.1669, 0.1677, 0.0563], ["Ga", 0.3338, 0.5008, 0.0552], ["Ga", 0.4999, 0.8335, 0.0557], ["Ga", 0.4993, 0.3345, 0.0561], ["Ga", 0.6661, 0.6668, 0.0559], ["Ga", 0.8326, 0.0004, 0.0555], ["Ga", 0.6666, 0.1669, 0.0562], ["Ga", 0.8338, 0.501, 0.0554], ["Ga", 0.0, 0.8339, 0.0558], ["Ga", 0.0001, 0.334, 0.0561], ["N", 0.0, 0.5, 0.0696], ["N", 0.1667, 0.8333, 0.0696], ["N", 0.0, 0.0, 0.0696], ["N", 0.1667, 0.3333, 0.0696], ["N", 0.3333, 0.6667, 0.0696], ["N", 0.3333, 0.1667, 0.0696], ["N", 0.5, 0.5, 0.0696], ["N", 0.6667, 0.8333, 0.0696], ["N", 0.5, 0.0, 0.0696], ["N", 0.6667, 0.3333, 0.0696], ["N", 0.8333, 0.6667, 0.0696], ["N", 0.8333, 0.1667, 0.0696], ["Ga", 0.0, 0.5, 0.1117], ["Ga", 0.1667, 0.8333, 0.1117], ["Ga", 0.0, 0.0, 0.1117], ["Ga", 0.1667, 0.3333, 0.1117], ["Ga", 0.3333, 0.6667, 0.1117], ["Ga", 0.3333, 0.1667, 0.1117], ["Ga", 0.5, 0.5, 0.1117], ["Ga", 0.6667, 0.8333, 0.1117], ["Ga", 0.5, 0.0, 0.1117], ["Ga", 0.6667, 0.3333, 0.1117], ["Ga", 0.8333, 0.6667, 0.1117], ["Ga", 0.8333, 0.1667, 0.1117], ["N", 0.1667, 0.6667, 0.1255], ["N", 0.3333, 1.0, 0.1255], ["N", 0.1667, 0.1667, 0.1255], ["N", 0.3333, 0.5, 0.1255], ["N", 0.5, 0.8333, 0.1255], ["N", 0.5, 0.3333, 0.1255], ["N", 0.6667, 0.6667, 0.1255], ["N", 0.8333, 1.0, 0.1255], ["N", 0.6667, 0.1667, 0.1255], ["N", 0.8333, 0.5, 0.1255], ["N", 0.0, 0.8333, 0.1255], ["N", 1.0, 0.3333, 0.1255], ["Ga", 0.1667, 0.6667, 0.1676], ["Ga", 0.3333, 1.0, 0.1676], ["Ga", 0.1667, 0.1667, 0.1676], ["Ga", 0.3333, 0.5, 0.1676], ["Ga", 0.5, 0.8333, 0.1676], ["Ga", 0.5, 0.3333, 0.1676], ["Ga", 0.6667, 0.6667, 0.1676], ["Ga", 0.8333, 1.0, 0.1676], ["Ga", 0.6667, 0.1667, 0.1676], ["Ga", 0.8333, 0.5, 0.1676], ["Ga", 0.0, 0.8333, 0.1676], ["Ga", 1.0, 0.3333, 0.1676], ["N", 0.0, 0.5, 0.1813], ["N", 0.1667, 0.8333, 0.1813], ["N", 0.0, 0.0, 0.1813], ["N", 0.1667, 0.3333, 0.1813], ["N", 0.3333, 0.6667, 0.1813], ["N", 0.3333, 0.1667, 0.1813], ["N", 0.5, 0.5, 0.1813], ["N", 0.6667, 0.8333, 0.1813], ["N", 0.5, 0.0, 0.1813], ["N", 0.6667, 0.3333, 0.1813], ["N", 0.8333, 0.6667, 0.1813], ["N", 0.8333, 0.1667, 0.1813], ["Ga", 0.0, 0.5, 0.2234], ["Ga", 0.1667, 0.8333, 0.2234], ["Ga", 0.0, 0.0, 0.2234], ["Ga", 0.1667, 0.3333, 0.2234], ["Ga", 0.3333, 0.6667, 0.2234], ["Ga", 0.3333, 0.1667, 0.2234], ["Ga", 0.5, 0.5, 0.2234], ["Ga", 0.6667, 0.8333, 0.2234], ["Ga", 0.5, 0.0, 0.2234], ["Ga", 0.6667, 0.3333, 0.2234], ["Ga", 0.8333, 0.6667, 0.2234], ["Ga", 0.8333, 0.1667, 0.2234], ["N", 0.1667, 0.6667, 0.2372], ["N", 0.3333, 1.0, 0.2372], ["N", 0.1667, 0.1667, 0.2372], ["N", 0.3333, 0.5, 0.2372], ["N", 0.5, 0.8333, 0.2372], ["N", 0.5, 0.3333, 0.2372], ["N", 0.6667, 0.6667, 0.2372], ["N", 0.8333, 1.0, 0.2372], ["N", 0.6667, 0.1667, 0.2372], ["N", 0.8333, 0.5, 0.2372], ["N", 0.0, 0.8333, 0.2372], ["N", 1.0, 0.3333, 0.2372], ["H", 0.3333, 1.0, 0.2591], ["H", 0.1667, 0.1667, 0.2591], ["H", 0.3333, 0.5, 0.2591], ["H", 0.5, 0.8333, 0.2591], ["H", 0.6667, 0.6667, 0.2591], ["H", 0.6667, 0.1667, 0.2591], ["H", 0.8333, 0.5, 0.2591], ["H", 0.0, 0.8333, 0.2591], ["H", 1.0, 0.3333, 0.2591], ["O", 0.0083, 0.6705, 0.7961], ["O", 0.8373, 0.2274, 0.9618], ["O", 0.6999, 0.7419, 0.8132], ["O", 0.3454, 0.841, 0.9159], ["O", 0.0151, 0.2201, 0.9152], ["Ta", 0.0924, 0.1663, 0.7106], ["O", 0.5012, 0.3189, 0.8413], ["O", 0.363, 0.6391, 0.6394], ["N", 0.1612, 0.4273, 0.8482], ["O", 0.4348, 0.7363, 0.8043], ["O", 0.9126, 0.0631, 0.6977], ["O", 0.434, 0.2553, 0.654], ["O", 0.3199, 0.2125, 0.9616], ["Ta", 0.9695, 0.9195, 0.8855], ["N", 0.5532, 0.731, 0.9093], ["Si", 0.4924, 0.7093, 0.875], ["Ta", 0.1287, 0.5666, 0.871], ["O", 0.629, 0.8347, 0.6403], ["N", 0.5141, 0.2057, 0.9133], ["N", 0.6287, 0.4354, 0.6931], ["O", 0.539, 0.3164, 0.746], ["N", 0.825, 0.3664, 0.9166], ["O", 0.8275, 0.5376, 0.7417], ["Ta", 0.6019, 0.525, 0.8316], ["N", 0.8466, 0.334, 0.7819], ["Ta", 0.1819, 0.4398, 0.7479], ["Ta", 0.0411, 0.2244, 0.8424], ["N", 0.4204, 0.463, 0.8033], ["O", 0.3027, 0.9844, 0.8327], ["Ta", 0.6182, 0.2528, 0.7185], ["O", 0.0741, 0.0981, 0.8622], ["O", 0.1166, 0.9517, 0.7942], ["N", 0.595, 0.8679, 0.8541], ["O", 0.0263, 0.0477, 0.9631], ["O", 0.1947, 0.4859, 0.7879], ["Ta", 0.6783, 0.6736, 0.9336], ["O", 0.1044, 0.0132, 0.9129], ["O", 0.7687, 0.7663, 0.6897], ["O", 0.3674, 0.4884, 0.7461], ["N", 0.8306, 0.1385, 0.6482], ["O", 0.9149, 0.9355, 0.6417], ["O", 0.0844, 0.2421, 0.7521], ["Ta", 0.7142, 0.0415, 0.8742], ["Si", 0.5143, 0.4168, 0.6657], ["O", 0.6347, 0.6017, 0.7416], ["O", 0.6457, 0.1451, 0.7475], ["Si", 0.7058, 0.1719, 0.7805], ["O", 0.6131, 0.3056, 0.9633], ["O", 0.6562, 0.0414, 0.9136], ["O", 0.1386, 0.5071, 0.912], ["N", 0.3392, 0.7014, 0.9592], ["O", 0.8116, 0.6991, 0.9614], ["O", 0.7047, 0.026, 0.7919], ["Ta", 0.9384, 0.5177, 0.7688], ["O", 0.9344, 0.6346, 0.6926], ["Ta", 0.0965, 0.6848, 0.673], ["Ta", 0.3289, 0.543, 0.8208], ["Ta", 0.4596, 0.8168, 0.663], ["N", 0.4864, 0.5867, 0.8522], ["Ta", 0.8583, 0.3116, 0.6627], ["O", 0.2043, 0.8779, 0.6856], ["O", 0.2146, 0.1356, 0.6888], ["O", 0.4046, 0.4673, 0.6773], ["O", 0.0393, 0.5242, 0.9608], ["O", 0.6561, 0.4913, 0.7934], ["O", 0.5757, 0.1606, 0.801], ["O", 0.5848, 0.1144, 0.8615], ["N", 0.8564, 0.1712, 0.8505], ["Ta", 0.3194, 0.0568, 0.6681], ["Ta", 0.6549, 0.1998, 0.9341], ["O", 0.1821, 0.3324, 0.6412], ["Ta", 0.5069, 0.4474, 0.7661], ["Ta", 0.1435, 0.1806, 0.9364], ["Ta", 0.2359, 0.4706, 0.6683], ["O", 0.7341, 0.3399, 0.6416], ["O", 0.1356, 0.3305, 0.9609], ["Ta", 0.1775, 0.7047, 0.9351], ["O", 0.1613, 0.7004, 0.8411], ["N", 0.042, 0.6652, 0.9013], ["Ta", 0.1119, 0.8224, 0.8232], ["O", 0.8368, 0.7401, 0.9043], ["O", 0.0858, 0.5452, 0.7432], ["O", 0.1466, 0.8134, 0.9607], ["O", 0.6492, 0.4969, 0.9149], ["O", 0.333, 0.6796, 0.8729], ["N", 0.431, 0.9548, 0.6458], ["O", 0.9995, 0.8308, 0.8515], ["Ta", 0.4938, 0.8365, 0.9374], ["O", 0.9256, 0.4662, 0.8643], ["O", 0.7438, 0.5548, 0.8583], ["Ta", 0.753, 0.6085, 0.7105], ["Ta", 0.1405, 0.1132, 0.7759], ["O", 0.0694, 0.7367, 0.6374], ["Ta", 0.4769, 0.3331, 0.9327], ["Ta", 0.7878, 0.9322, 0.6684], ["O", 0.6067, 0.9011, 0.6892], ["Ta", 0.6216, 0.8527, 0.8132], ["O", 0.5432, 0.0136, 0.9608], ["O", 0.5268, 0.5153, 0.9583], ["O", 0.0848, 0.0313, 0.739], ["O", 0.2199, 0.027, 0.6336], ["O", 0.7961, 0.2992, 0.7009], ["O", 0.4753, 0.1187, 0.6977], ["Ta", 0.4819, 0.1447, 0.835], ["O", 0.3242, 0.2372, 0.7743], ["O", 0.0542, 0.1698, 0.8049], ["N", 0.0424, 0.4838, 0.6527], ["O", 0.6427, 0.8108, 0.96], ["Ta", 0.849, 0.5359, 0.892], ["N", 0.144, 0.3681, 0.7036], ["O", 0.8303, 0.9643, 0.8882], ["Ta", 0.9869, 0.3571, 0.9353], ["O", 0.3157, 0.3104, 0.9141], ["O", 0.2766, 0.6789, 0.6841], ["O", 0.5919, 0.5169, 0.6384]]}, "structure_after_r2scan": {"lattice_angstrom": [[9.567, 5.524, 0.0], [-9.567, 5.524, 0.0], [0.0, 0.0, 46.497]], "sites_fractional": [["Ga", 0.0102, 0.5023, 0.6085], ["Ga", 0.1647, 0.8369, 0.6049], ["Ga", 0.992, 0.9923, 0.6051], ["Ga", 0.1648, 0.3288, 0.6025], ["Ga", 0.3358, 0.6601, 0.6007], ["Ga", 0.3244, 0.1548, 0.6035], ["Ga", 0.5065, 0.4976, 0.6027], ["Ga", 0.6627, 0.8314, 0.6011], ["Ga", 0.4911, 0.9926, 0.6049], ["Ga", 0.6683, 0.329, 0.6039], ["Ga", 0.8335, 0.6654, 0.5988], ["Ga", 0.8294, 0.1568, 0.6062], ["N", 0.1687, 0.6655, 0.5908], ["N", 0.3318, 0.9942, 0.5881], ["N", 0.1595, 0.1599, 0.5903], ["N", 0.3363, 0.4923, 0.5888], ["N", 0.4973, 0.8312, 0.5884], ["N", 0.4977, 0.3237, 0.5904], ["N", 0.6684, 0.6678, 0.5882], ["N", 0.8308, 0.9971, 0.589], ["N", 0.6629, 0.1588, 0.5909], ["N", 0.8389, 0.4998, 0.5912], ["N", 0.9989, 0.8333, 0.5891], ["N", 0.9966, 0.3312, 0.5913], ["Ga", 0.1659, 0.6662, 0.5485], ["Ga", 0.3337, 0.9989, 0.5472], ["Ga", 0.1655, 0.1655, 0.548], ["Ga", 0.3337, 0.4986, 0.5472], ["Ga", 0.4995, 0.8343, 0.5471], ["Ga", 0.4995, 0.3311, 0.5481], ["Ga", 0.6664, 0.6673, 0.5465], ["Ga", 0.8338, 0.0009, 0.5477], ["Ga", 0.6659, 0.1644, 0.5487], ["Ga", 0.835, 0.499, 0.548], ["Ga", 0.0013, 0.835, 0.5473], ["Ga", 0.9987, 0.3332, 0.5488], ["N", 0.0, 0.5, 0.5338], ["N", 0.1667, 0.8333, 0.5338], ["N", 0.0, 0.0, 0.5338], ["N", 0.1667, 0.3333, 0.5338], ["N", 0.3333, 0.6667, 0.5338], ["N", 0.3333, 0.1667, 0.5338], ["N", 0.5, 0.5, 0.5338], ["N", 0.6667, 0.8333, 0.5338], ["N", 0.5, 0.0, 0.5338], ["N", 0.6667, 0.3333, 0.5338], ["N", 0.8333, 0.6667, 0.5338], ["N", 0.8333, 0.1667, 0.5338], ["Ga", 0.0, 0.5, 0.4917], ["Ga", 0.1667, 0.8333, 0.4917], ["Ga", 0.0, 0.0, 0.4917], ["Ga", 0.1667, 0.3333, 0.4917], ["Ga", 0.3333, 0.6667, 0.4917], ["Ga", 0.3333, 0.1667, 0.4917], ["Ga", 0.5, 0.5, 0.4917], ["Ga", 0.6667, 0.8333, 0.4917], ["Ga", 0.5, 0.0, 0.4917], ["Ga", 0.6667, 0.3333, 0.4917], ["Ga", 0.8333, 0.6667, 0.4917], ["Ga", 0.8333, 0.1667, 0.4917], ["N", 0.1667, 0.6667, 0.4779], ["N", 0.3333, 1.0, 0.4779], ["N", 0.1667, 0.1667, 0.4779], ["N", 0.3333, 0.5, 0.4779], ["N", 0.5, 0.8333, 0.4779], ["N", 0.5, 0.3333, 0.4779], ["N", 0.6667, 0.6667, 0.4779], ["N", 0.8333, 1.0, 0.4779], ["N", 0.6667, 0.1667, 0.4779], ["N", 0.8333, 0.5, 0.4779], ["N", 0.0, 0.8333, 0.4779], ["N", 1.0, 0.3333, 0.4779], ["Ga", 0.1667, 0.6667, 0.4359], ["Ga", 0.3333, 1.0, 0.4359], ["Ga", 0.1667, 0.1667, 0.4359], ["Ga", 0.3333, 0.5, 0.4359], ["Ga", 0.5, 0.8333, 0.4359], ["Ga", 0.5, 0.3333, 0.4359], ["Ga", 0.6667, 0.6667, 0.4359], ["Ga", 0.8333, 1.0, 0.4359], ["Ga", 0.6667, 0.1667, 0.4359], ["Ga", 0.8333, 0.5, 0.4359], ["Ga", 0.0, 0.8333, 0.4359], ["Ga", 1.0, 0.3333, 0.4359], ["N", 0.0, 0.5, 0.4221], ["N", 0.1667, 0.8333, 0.4221], ["N", 0.0, 0.0, 0.4221], ["N", 0.1667, 0.3333, 0.4221], ["N", 0.3333, 0.6667, 0.4221], ["N", 0.3333, 0.1667, 0.4221], ["N", 0.5, 0.5, 0.4221], ["N", 0.6667, 0.8333, 0.4221], ["N", 0.5, 0.0, 0.4221], ["N", 0.6667, 0.3333, 0.4221], ["N", 0.8333, 0.6667, 0.4221], ["N", 0.8333, 0.1667, 0.4221], ["Ga", 0.0, 0.5, 0.38], ["Ga", 0.1667, 0.8333, 0.38], ["Ga", 0.0, 0.0, 0.38], ["Ga", 0.1667, 0.3333, 0.38], ["Ga", 0.3333, 0.6667, 0.38], ["Ga", 0.3333, 0.1667, 0.38], ["Ga", 0.5, 0.5, 0.38], ["Ga", 0.6667, 0.8333, 0.38], ["Ga", 0.5, 0.0, 0.38], ["Ga", 0.6667, 0.3333, 0.38], ["Ga", 0.8333, 0.6667, 0.38], ["Ga", 0.8333, 0.1667, 0.38], ["N", 0.1667, 0.6667, 0.3662], ["N", 0.3333, 1.0, 0.3662], ["N", 0.1667, 0.1667, 0.3662], ["N", 0.3333, 0.5, 0.3662], ["N", 0.5, 0.8333, 0.3662], ["N", 0.5, 0.3333, 0.3662], ["N", 0.6667, 0.6667, 0.3662], ["N", 0.8333, 1.0, 0.3662], ["N", 0.6667, 0.1667, 0.3662], ["N", 0.8333, 0.5, 0.3662], ["N", 0.0, 0.8333, 0.3662], ["N", 1.0, 0.3333, 0.3662], ["H", 0.3333, 1.0, 0.3443], ["H", 0.1667, 0.1667, 0.3443], ["H", 0.3333, 0.5, 0.3443], ["H", 0.5, 0.8333, 0.3443], ["H", 0.6667, 0.6667, 0.3443], ["H", 0.6667, 0.1667, 0.3443], ["H", 0.8333, 0.5, 0.3443], ["H", 0.0, 0.8333, 0.3443], ["H", 1.0, 0.3333, 0.3443], ["Ga", 0.0056, 0.5056, 0.0005], ["Ga", 0.1661, 0.8348, 0.9998], ["Ga", 0.0025, 0.0047, 0.0009], ["Ga", 0.1661, 0.3355, 0.0005], ["Ga", 0.3339, 0.6699, 0.999], ["Ga", 0.3327, 0.1722, 0.0005], ["Ga", 0.5034, 0.5042, 0.9988], ["Ga", 0.666, 0.8329, 0.9996], ["Ga", 0.5041, 0.0024, 0.0], ["Ga", 0.6635, 0.3339, 0.0016], ["Ga", 0.834, 0.6731, 0.9999], ["Ga", 0.8349, 0.1727, 0.0004], ["N", 0.1691, 0.671, 0.0145], ["N", 0.3353, 0.0038, 0.0122], ["N", 0.168, 0.1713, 0.0151], ["N", 0.3356, 0.5028, 0.0125], ["N", 0.5016, 0.8354, 0.014], ["N", 0.4993, 0.3379, 0.0144], ["N", 0.6664, 0.6685, 0.0143], ["N", 0.8322, 0.0026, 0.0127], ["N", 0.6678, 0.1694, 0.0146], ["N", 0.8349, 0.5037, 0.0121], ["N", 0.0015, 0.837, 0.0138], ["N", 0.0013, 0.3377, 0.0145], ["Ga", 0.1675, 0.6673, 0.0559], ["Ga", 0.3337, 0.0005, 0.0552], ["Ga", 0.167, 0.1676, 0.0563], ["Ga", 0.3341, 0.5006, 0.0551], ["Ga", 0.5002, 0.8333, 0.0556], ["Ga", 0.4995, 0.3344, 0.056], ["Ga", 0.6661, 0.6667, 0.0558], ["Ga", 0.8327, 0.0001, 0.0553], ["Ga", 0.6667, 0.1666, 0.0561], ["Ga", 0.8339, 0.5009, 0.0553], ["Ga", 0.0003, 0.8338, 0.0557], ["Ga", 0.0004, 0.3339, 0.0561], ["N", 0.0, 0.5, 0.0696], ["N", 0.1667, 0.8333, 0.0696], ["N", 0.0, 0.0, 0.0696], ["N", 0.1667, 0.3333, 0.0696], ["N", 0.3333, 0.6667, 0.0696], ["N", 0.3333, 0.1667, 0.0696], ["N", 0.5, 0.5, 0.0696], ["N", 0.6667, 0.8333, 0.0696], ["N", 0.5, 0.0, 0.0696], ["N", 0.6667, 0.3333, 0.0696], ["N", 0.8333, 0.6667, 0.0696], ["N", 0.8333, 0.1667, 0.0696], ["Ga", 0.0, 0.5, 0.1117], ["Ga", 0.1667, 0.8333, 0.1117], ["Ga", 0.0, 0.0, 0.1117], ["Ga", 0.1667, 0.3333, 0.1117], ["Ga", 0.3333, 0.6667, 0.1117], ["Ga", 0.3333, 0.1667, 0.1117], ["Ga", 0.5, 0.5, 0.1117], ["Ga", 0.6667, 0.8333, 0.1117], ["Ga", 0.5, 0.0, 0.1117], ["Ga", 0.6667, 0.3333, 0.1117], ["Ga", 0.8333, 0.6667, 0.1117], ["Ga", 0.8333, 0.1667, 0.1117], ["N", 0.1667, 0.6667, 0.1255], ["N", 0.3333, 1.0, 0.1255], ["N", 0.1667, 0.1667, 0.1255], ["N", 0.3333, 0.5, 0.1255], ["N", 0.5, 0.8333, 0.1255], ["N", 0.5, 0.3333, 0.1255], ["N", 0.6667, 0.6667, 0.1255], ["N", 0.8333, 1.0, 0.1255], ["N", 0.6667, 0.1667, 0.1255], ["N", 0.8333, 0.5, 0.1255], ["N", 0.0, 0.8333, 0.1255], ["N", 1.0, 0.3333, 0.1255], ["Ga", 0.1667, 0.6667, 0.1676], ["Ga", 0.3333, 1.0, 0.1676], ["Ga", 0.1667, 0.1667, 0.1676], ["Ga", 0.3333, 0.5, 0.1676], ["Ga", 0.5, 0.8333, 0.1676], ["Ga", 0.5, 0.3333, 0.1676], ["Ga", 0.6667, 0.6667, 0.1676], ["Ga", 0.8333, 1.0, 0.1676], ["Ga", 0.6667, 0.1667, 0.1676], ["Ga", 0.8333, 0.5, 0.1676], ["Ga", 0.0, 0.8333, 0.1676], ["Ga", 1.0, 0.3333, 0.1676], ["N", 0.0, 0.5, 0.1813], ["N", 0.1667, 0.8333, 0.1813], ["N", 0.0, 0.0, 0.1813], ["N", 0.1667, 0.3333, 0.1813], ["N", 0.3333, 0.6667, 0.1813], ["N", 0.3333, 0.1667, 0.1813], ["N", 0.5, 0.5, 0.1813], ["N", 0.6667, 0.8333, 0.1813], ["N", 0.5, 0.0, 0.1813], ["N", 0.6667, 0.3333, 0.1813], ["N", 0.8333, 0.6667, 0.1813], ["N", 0.8333, 0.1667, 0.1813], ["Ga", 0.0, 0.5, 0.2234], ["Ga", 0.1667, 0.8333, 0.2234], ["Ga", 0.0, 0.0, 0.2234], ["Ga", 0.1667, 0.3333, 0.2234], ["Ga", 0.3333, 0.6667, 0.2234], ["Ga", 0.3333, 0.1667, 0.2234], ["Ga", 0.5, 0.5, 0.2234], ["Ga", 0.6667, 0.8333, 0.2234], ["Ga", 0.5, 0.0, 0.2234], ["Ga", 0.6667, 0.3333, 0.2234], ["Ga", 0.8333, 0.6667, 0.2234], ["Ga", 0.8333, 0.1667, 0.2234], ["N", 0.1667, 0.6667, 0.2372], ["N", 0.3333, 1.0, 0.2372], ["N", 0.1667, 0.1667, 0.2372], ["N", 0.3333, 0.5, 0.2372], ["N", 0.5, 0.8333, 0.2372], ["N", 0.5, 0.3333, 0.2372], ["N", 0.6667, 0.6667, 0.2372], ["N", 0.8333, 1.0, 0.2372], ["N", 0.6667, 0.1667, 0.2372], ["N", 0.8333, 0.5, 0.2372], ["N", 0.0, 0.8333, 0.2372], ["N", 1.0, 0.3333, 0.2372], ["H", 0.3333, 1.0, 0.2591], ["H", 0.1667, 0.1667, 0.2591], ["H", 0.3333, 0.5, 0.2591], ["H", 0.5, 0.8333, 0.2591], ["H", 0.6667, 0.6667, 0.2591], ["H", 0.6667, 0.1667, 0.2591], ["H", 0.8333, 0.5, 0.2591], ["H", 0.0, 0.8333, 0.2591], ["H", 1.0, 0.3333, 0.2591], ["O", 0.9775, 0.6444, 0.7988], ["O", 0.842, 0.2187, 0.9615], ["O", 0.7007, 0.7202, 0.8109], ["O", 0.3447, 0.8214, 0.9136], ["O", 0.024, 0.2176, 0.9149], ["Ta", 0.095, 0.1694, 0.7115], ["O", 0.5081, 0.3002, 0.8406], ["O", 0.3619, 0.6423, 0.6396], ["N", 0.1547, 0.4097, 0.8486], ["O", 0.4404, 0.7207, 0.8059], ["O", 0.9178, 0.0657, 0.697], ["O", 0.4312, 0.2615, 0.6526], ["O", 0.3229, 0.2034, 0.9613], ["Ta", 0.9682, 0.9124, 0.8858], ["N", 0.552, 0.72, 0.9092], ["Si", 0.5024, 0.691, 0.8741], ["Ta", 0.1283, 0.5528, 0.8706], ["O", 0.6291, 0.8348, 0.6406], ["N", 0.5212, 0.2003, 0.9125], ["N", 0.6308, 0.4423, 0.6914], ["O", 0.5034, 0.3018, 0.742], ["N", 0.8292, 0.3557, 0.917], ["O", 0.7866, 0.4689, 0.7388], ["Ta", 0.6085, 0.502, 0.8304], ["N", 0.8311, 0.3097, 0.787], ["Ta", 0.1759, 0.4348, 0.752], ["Ta", 0.0308, 0.2082, 0.8411], ["N", 0.4315, 0.4572, 0.8045], ["O", 0.2855, 0.9686, 0.8328], ["Ta", 0.6247, 0.2641, 0.7195], ["O", 0.0679, 0.088, 0.8618], ["O", 0.1064, 0.9284, 0.7928], ["N", 0.6098, 0.8461, 0.8535], ["O", 0.0298, 0.0405, 0.9628], ["O", 0.203, 0.4721, 0.7914], ["Ta", 0.6819, 0.6672, 0.9338], ["O", 0.1081, 0.0069, 0.9124], ["O", 0.768, 0.7641, 0.6902], ["O", 0.3645, 0.4839, 0.7481], ["N", 0.8306, 0.1378, 0.6476], ["O", 0.9117, 0.932, 0.6416], ["O", 0.0869, 0.2379, 0.7529], ["Ta", 0.7072, 0.021, 0.8742], ["Si", 0.5135, 0.4222, 0.6648], ["O", 0.6411, 0.5971, 0.7429], ["O", 0.641, 0.1476, 0.7478], ["Si", 0.6927, 0.1484, 0.781], ["O", 0.6147, 0.2962, 0.9632], ["O", 0.6524, 0.0286, 0.9138], ["O", 0.1451, 0.504, 0.9116], ["N", 0.3407, 0.6952, 0.9591], ["O", 0.8164, 0.6954, 0.9613], ["O", 0.7019, 0.0063, 0.7889], ["Ta", 0.8941, 0.4852, 0.7723], ["O", 0.9429, 0.6413, 0.6967], ["Ta", 0.0975, 0.6889, 0.674], ["Ta", 0.3374, 0.5327, 0.825], ["Ta", 0.4607, 0.8182, 0.6634], ["N", 0.4988, 0.5626, 0.8537], ["Ta", 0.8557, 0.3099, 0.6624], ["O", 0.212, 0.8826, 0.6857], ["O", 0.2216, 0.1416, 0.6899], ["O", 0.4063, 0.4738, 0.6772], ["O", 0.0438, 0.5185, 0.9607], ["O", 0.6638, 0.4682, 0.7911], ["O", 0.556, 0.1214, 0.801], ["O", 0.5647, 0.0739, 0.8614], ["N", 0.8456, 0.1519, 0.8503], ["Ta", 0.3239, 0.0653, 0.6696], ["Ta", 0.6581, 0.1903, 0.934], ["O", 0.1799, 0.3358, 0.642], ["Ta", 0.5031, 0.4398, 0.766], ["Ta", 0.1492, 0.1731, 0.9361], ["Ta", 0.2342, 0.4726, 0.6696], ["O", 0.7323, 0.3388, 0.6413], ["O", 0.1404, 0.3247, 0.9608], ["Ta", 0.1772, 0.696, 0.935], ["O", 0.1564, 0.6896, 0.8419], ["N", 0.0383, 0.6563, 0.9022], ["Ta", 0.095, 0.8021, 0.8232], ["O", 0.8328, 0.731, 0.9039], ["O", 0.0587, 0.5206, 0.751], ["O", 0.1524, 0.8094, 0.9604], ["O", 0.6552, 0.4893, 0.9156], ["O", 0.3429, 0.6574, 0.8664], ["N", 0.4362, 0.9558, 0.6455], ["O", 0.9874, 0.819, 0.8513], ["Ta", 0.4942, 0.8284, 0.9367], ["O", 0.9303, 0.4523, 0.8653], ["O", 0.7518, 0.539, 0.8576], ["Ta", 0.7534, 0.6063, 0.7106], ["Ta", 0.1352, 0.0964, 0.7766], ["O", 0.0653, 0.7395, 0.6387], ["Ta", 0.4819, 0.3245, 0.9328], ["Ta", 0.7879, 0.932, 0.669], ["O", 0.6109, 0.9036, 0.6893], ["Ta", 0.6293, 0.8369, 0.8122], ["O", 0.5421, 0.0049, 0.9607], ["O", 0.5305, 0.5076, 0.9583], ["O", 0.0865, 0.0291, 0.7385], ["O", 0.2255, 0.0272, 0.6345], ["O", 0.795, 0.2912, 0.7001], ["O", 0.4887, 0.1335, 0.6955], ["Ta", 0.4693, 0.117, 0.8351], ["O", 0.3172, 0.2236, 0.7787], ["O", 0.0355, 0.144, 0.8042], ["N", 0.0415, 0.4875, 0.6528], ["O", 0.6443, 0.8046, 0.9595], ["Ta", 0.8489, 0.5241, 0.8926], ["N", 0.1458, 0.3712, 0.7049], ["O", 0.8341, 0.9615, 0.8913], ["Ta", 0.9932, 0.35, 0.9354], ["O", 0.3209, 0.3016, 0.914], ["O", 0.2742, 0.6792, 0.6847], ["O", 0.5928, 0.5231, 0.6377]]}, "definitions": "The barrier for holes is the channel's valence edge less the insulator's, and that for electrons is the insulator's conduction edge less the channel's. By our own rule, the glass's valence edge passes over one filled level for every 20 anions, which in oxides usually puts it 0.2 to 0.7 eV under the highest, and with nitrogen can put it further. Its conduction edge passes over up to as many empty levels that are spread over fewer than ten atoms.", "run_times": ["r²SCAN and HSE06 on the channel's crystal (4 atoms): 11 s on 16 vCPUs (Intel Xeon).", "melt, quench and vibrations of the glass with PET-MAD, 6 runs (100 atoms): 990 to 1,736 s each on 4 vCPUs (AMD EPYC, Intel Xeon).", "r²SCAN relaxation of the glass in the DFT code, 6 runs (100 atoms): 246 to 789 s each on 16 vCPUs (Intel Xeon).", "levels of the glass in the DFT code, once with HSE06 and twice with dielectric-dependent PBE0, 6 runs (100 atoms): 361 to 984 s each on 16 vCPUs (Intel Xeon).", "melt and quench of the insulator on the channel with PET-MAD, 10 runs (283 atoms): 893 to 1,478 s each on 16 vCPUs (AMD EPYC, Intel Xeon).", "r²SCAN relaxation of the stack in the DFT code, 10 runs (373 atoms): 427 to 1,465 s each on 16 vCPUs (Intel Xeon)."]}